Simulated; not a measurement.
{"formula": "LaRuGa4", "space_group": "Cmcm", "property": "plasma frequency and Fermi velocity", "method": {"name": "r²SCAN", "program": "The DFT code and BoltzTraP2 26.3.1", "known_error": "In our tests on 28 metals, its plasma frequencies missed the measured ones by 13% in the median and were mostly too high, most of all in the magnets Fe and FeSn, at 1.7 and 2.6 times the measured."}, "notes": ["BoltzTraP2 interpolated the bands from 186 irreducible k-points. The sums over the Fermi surface are at 300 K, without spin–orbit coupling. The plasma frequency is Drude's, unscreened. All electrons are taken to have one mean free path λ, which isn't calculated. Correlations that make electrons heavier are left out."], "values": {"plasma_frequency_eV": 3.69, "rms_fermi_velocity_1e5_m_per_s": 4.77, "resistivity_times_mean_free_path_1e-16_ohm_m2": 18.7, "lowest_plasma_frequency_eV": 2.46, "highest_plasma_frequency_eV": 4.91, "resistivity_times_mean_free_path_along_best_axis_1e-16_ohm_m2": 10.5, "resistivity_times_mean_free_path_along_worst_axis_1e-16_ohm_m2": 40.4}, "structure": {"cell": {"a": 4.242, "b": 16.325, "c": 6.632}, "sites": [["La", "4c", 0, 0.3851, 0.25], ["Ru", "4c", 0, 0.7244, 0.25], ["Ga", "4a", 0, 0, 0], ["Ga", "4c", 0, 0.5743, 0.25], ["Ga", "8f", 0, 0.1859, 0.0546]], "relaxed_in": "r²SCAN", "starting_structure": "a calculated one from the Alexandria database"}, "ground_state": {"method": "r²SCAN", "program": "dft", "energy_above_hull_meV_per_atom": 105, "magnetic_order": "none"}, "notes_on_the_results": {"notes": ["The plasma frequency is 4.91 eV along a, 3.28 along c and 2.46 along b, with a root mean square of 3.69. On their own k-mesh, these sums have 0.44 states per eV and atom at the Fermi level.", "The resistivity times λ is 10.5 × 10⁻¹⁶ Ω m² along a, 24.4 along c and 40.4 along b, with a harmonic mean of 18.7.", "The remaining notes are on the crystal's structure and ground state.", "Another structure of this formula, one from Alexandria in space group Pmma, lies 56 meV per atom below the crystal."]}, "run_times": {"this_property": ["r²SCAN single point with band energies, 3 runs (12 atoms, 200 k-points): from 15 s (bands at 80 k-points) to 26 s (bands at 320 k-points) on 16 vCPUs (Intel Xeon), summing to 62 s.", "BoltzTraP2, band interpolation and Boltzmann transport, 2 runs (12 atoms, 8 bands): 4 s (80 irreducible k-points) and 4 s (186 irreducible k-points) on 4 vCPUs (Intel Xeon).", "Together these used 17 vCPU-minutes."]}}